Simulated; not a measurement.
{"material": "amorphous SiO₂/largely crystalline HfO₂ with an oxide layer of 50% Ag and 50% Y, at 10.9×10¹⁴ cations/cm²", "family": "thinner and thicker dipole layers between amorphous silica and largely crystalline hafnia", "design": {"dopant": "Ag", "codopant": "Y", "share": 50, "cations": 12}, "added_cations_1e14_per_cm2": {"Ag": 5.44, "Y": 5.44}, "method": "Learned potentials made this structure. NEP89 quenched the two films, and PET-MAD relaxed them, and then, with every mass set to 25 u, melted the middle of the stack at 5000 K, held it at 3200 K for 4.5 ps, cooled it to 1400 K in 9 ps and then to 100 K, and relaxed it. r²SCAN at 500 eV (PAW, Γ point, dipole correction) then relaxed it for up to 12 steps, towards 0.12 eV/Å. Atoms tagged 0 stayed where the potentials put them, and those tagged 2 moved as one body. The undoped stacks' and crystalline oxides' values were calculated beforehand in the DFT code, with the same PAW files. A threshold shift is the vacuum step of a blank, which is the same stack with a layer of HfO₂, less this stack's. The blank's layer has as many cations as this one. What HSE06 adds to the blank is taken from a blank with eight. No cell was tested for whether bonds still join the silica to the hafnia.", "check_against_measurements": "At this dose the method failed its check. With La, Al and Y, mean shifts from the blank were 0.37 V off, where predicting no shift gives 0.29, though the three came out in the measured order. From the stack with no layer, which wasn't the check's zero, they were 0.20 V off. The measured values were interpolated or scaled from other doses, and the other elements and quantities are unchecked at this one. No measured shift was compared for Ag. Measured with Y alone, in other stacks: −0.14 V for 0.1 nm of its oxide, and −0.22 V for 0.7 nm (Zheng et al., IEEE Transactions on Electron Devices, 2022).", "limits": "There is no silicon channel, gate metal or fixed charge, and the layer was put at the interface by hand. The potentials have no explicit long-range electrostatics. PET-MAD's energies favour large dipoles more than r²SCAN's do, so it probably exaggerates differences between layers. The slab's free faces can set its gap. The melt's height is fixed by an assumed volume for each oxide, which the added thickness mostly repeats.", "note": "This is one small glass. Its step scatters from glass to glass by 0.6 to 1.2 V, depending on the layer, so only the mean of many is a prediction. A state's shares are as the DFT code divides it among the atoms, and another division would give other shares.", "zero_of_the_shifts": "The blank only adds HfO₂ to HfO₂, which should shift nothing, yet its vacuum step lies 0.41 ± 0.05 V from that of the stack with no layer, for an unknown cause. So the zero of these shifts is unsure by about that much, and those from the blank were mostly more negative than the measured ones.", "threshold_shift_of_all_cells_V": {"mean": -1.019, "standard_error": 0.088, "cells": 117, "mean_from_the_stack_with_no_layer": -0.579}, "r2SCAN": {"vacuum_step_hafnia_less_silica_eV": -0.428, "slab_gap_eV": 2.637, "highest_filled_state_shares": {"O": 0.46, "Si": 0.01, "Hf": 0.02, "Y": 0.01, "Ag": 0.52}, "lowest_empty_state_shares": {"O": 0.41, "Si": 0.04, "Hf": 0.01, "Y": 0.02, "Ag": 0.52}, "threshold_shift_V": -1.042, "largest_force_left_eV_per_angstrom": 0.428, "dopants": {"Ag": {"effective_coordination_number": 3.21, "oxygen_bond_angstrom": 2.345, "share_of_its_oxygens_on_Si": 0.84, "share_of_its_oxygens_on_Hf": 0.42}, "Y": {"effective_coordination_number": 5.62, "oxygen_bond_angstrom": 2.277, "share_of_its_oxygens_on_Si": 0.56, "share_of_its_oxygens_on_Hf": 0.52}}, "Si_O_Si_bridges": 38, "oxygens_on_one_Si": 20, "O_O_bonds": 0}, "structure_from_the_learned_potentials": {"cell_angstrom": [10.5, 10.5, 30.0], "elements": "O O O O O Si Si O Si Si Si O Si Si O O O Si O Si Si O O Si Si Si O O O O O Si O O O O O O O O Si O O O Si O O O O O O O O Si O O O Si Si O Si Si Si O Si O Si O O O O O Hf O O O Hf O Hf O O O O O O O Hf O O O Hf Hf O O O O Hf O O O O O O Hf Hf O Hf O Hf O O Hf O O Hf Hf O O Hf O Hf O Hf O Hf O Hf O O Hf O Hf O O Hf O O O O O O O Hf Hf O O Y O O O Ag Ag O O O Y Y O O Ag Ag Y Y Y O Ag Ag O", "tags": "101011000000111100101101001100010011001110100001010111001011010010110110211222221212112212212221212111111112222111222112211211122212121221211211111111111111111111111111", "positions_angstrom": [[9.264, 7.27, 9.934], [6.463, 9.793, 5.279], [9.425, 0.013, 16.2], [7.145, 3.904, 5.66], [5.835, 5.982, 12.53], [9.387, 0.688, 9.062], [5.062, 9.721, 6.118], [4.737, 3.018, 6.203], [2.286, 0.317, 6.197], [1.471, 7.931, 7.466], [6.609, 5.971, 8.553], [3.157, 4.156, 7.933], [1.714, 6.373, 11.475], [8.562, 6.01, 10.718], [1.195, 8.203, 9.02], [5.149, 9.085, 12.441], [5.326, 6.929, 8.178], [5.747, 4.28, 6.395], [3.025, 6.983, 12.197], [3.699, 2.698, 7.393], [10.475, 8.32, 10.089], [7.007, 6.004, 10.103], [3.79, 0.089, 5.561], [5.287, 4.473, 12.41], [8.681, 3.822, 6.228], [6.807, 9.943, 8.547], [9.938, 9.884, 9.914], [6.97, 0.509, 12.404], [4.597, 8.189, 6.008], [6.177, 4.528, 7.946], [0.676, 4.201, 8.572], [4.137, 2.486, 10.254], [8.748, 3.639, 7.848], [8.982, 10.395, 5.34], [4.913, 3.841, 10.885], [8.708, 5.925, 12.274], [1.889, 9.407, 6.909], [8.011, 6.479, 7.832], [9.8, 2.11, 9.785], [7.757, 0.709, 9.002], [2.157, 4.314, 9.219], [4.516, 2.015, 8.612], [0.944, 6.174, 14.904], [9.978, 0.842, 7.556], [9.97, 1.032, 5.941], [5.452, 10.163, 7.657], [8.366, 7.775, 5.517], [2.147, 5.732, 10.014], [2.732, 6.909, 7.214], [3.934, 7.674, 14.507], [0.962, 0.732, 5.333], [6.447, 8.676, 14.665], [6.39, 3.451, 13.034], [4.913, 8.916, 14.15], [9.45, 2.54, 5.581], [2.49, 1.681, 7.071], [7.744, 8.593, 12.267], [7.912, 9.303, 5.858], [6.594, 9.57, 11.721], [6.384, 9.37, 10.046], [9.066, 6.73, 6.572], [10.398, 1.273, 15.746], [4.341, 6.862, 6.868], [4.889, 5.607, 5.964], [10.288, 7.259, 15.39], [9.337, 5.275, 5.89], [9.763, 3.612, 9.087], [4.268, 1.284, 11.289], [0.046, 7.358, 6.902], [1.317, 5.217, 12.526], [9.186, 4.56, 10.241], [7.828, 9.237, 7.492], [9.532, 9.342, 23.181], [6.854, 6.529, 19.548], [6.474, 3.64, 20.424], [0.145, 0.592, 22.901], [6.864, 7.591, 24.272], [5.712, 2.342, 24.711], [4.273, 2.34, 23.191], [2.904, 9.333, 24.653], [9.433, 9.313, 21.022], [0.46, 5.842, 24.717], [1.539, 9.747, 20.067], [5.713, 5.845, 24.711], [4.279, 2.67, 15.703], [0.714, 8.154, 16.381], [6.865, 4.092, 24.277], [2.903, 5.836, 24.665], [4.012, 9.106, 21.048], [0.146, 4.09, 22.904], [9.53, 2.342, 23.183], [5.296, 7.568, 20.396], [2.867, 0.59, 22.706], [5.393, 4.09, 22.895], [2.904, 2.332, 24.67], [1.359, 1.004, 16.357], [9.531, 5.842, 23.18], [1.671, 2.591, 20.277], [0.461, 2.339, 24.721], [6.107, 2.934, 17.608], [9.07, 2.261, 21.0], [3.923, 4.04, 18.754], [4.324, 10.364, 14.609], [5.319, 2.431, 19.384], [2.299, 7.792, 20.442], [3.29, 9.136, 16.998], [4.706, 4.267, 16.838], [5.394, 7.588, 22.885], [4.276, 5.838, 23.19], [2.87, 7.578, 22.705], [8.152, 2.345, 24.649], [8.421, 7.64, 20.469], [9.196, 5.849, 21.073], [1.275, 7.572, 18.731], [1.613, 7.587, 24.29], [1.611, 4.087, 24.297], [8.12, 4.092, 22.692], [8.907, 7.776, 18.51], [2.599, 7.427, 17.226], [8.12, 0.596, 22.692], [6.861, 0.592, 24.274], [8.644, 4.449, 18.564], [2.668, 0.844, 20.486], [8.152, 9.342, 24.641], [2.871, 4.293, 20.563], [3.804, 7.407, 19.044], [8.138, 0.381, 20.519], [2.868, 4.079, 22.713], [0.462, 9.339, 24.718], [4.277, 9.338, 23.183], [9.2, 0.5, 18.851], [1.613, 0.588, 24.292], [4.1, 2.376, 21.102], [0.148, 7.592, 22.896], [8.317, 4.062, 20.531], [5.713, 9.342, 24.704], [8.152, 5.846, 24.644], [6.679, 0.966, 19.296], [8.123, 7.59, 22.689], [6.861, 8.962, 20.58], [4.356, 5.896, 21.125], [5.391, 0.592, 22.889], [7.891, 6.039, 17.716], [2.879, 5.997, 14.03], [9.434, 8.137, 14.346], [3.286, 5.682, 16.206], [8.313, 10.124, 14.18], [7.029, 1.071, 15.28], [3.738, 1.068, 18.821], [0.761, 7.741, 11.394], [3.286, 9.772, 11.117], [4.793, 7.197, 10.762], [9.064, 6.331, 16.051], [6.274, 5.548, 16.68], [2.56, 3.046, 10.145], [5.456, 1.702, 13.937], [3.434, 0.692, 16.574], [9.759, 2.554, 16.61], [1.725, 5.83, 20.644], [0.292, 2.606, 18.634], [0.197, 4.341, 15.869], [7.805, 1.519, 17.262], [10.491, 9.348, 18.163], [7.502, 6.875, 13.727], [3.966, 4.433, 13.41], [0.291, 3.357, 13.175], [8.145, 2.716, 11.839], [10.14, 1.473, 14.146]]}, "structure_after_r2SCAN": {"cell_angstrom": [10.5, 10.5, 30.0], "elements": "O O O O O Si Si O Si Si Si O Si Si O O O Si O Si Si O O Si Si Si O O O O O Si O O O O O O O O Si O O O Si O O O O O O O O Si O O O Si Si O Si Si Si O Si O Si O O O O O Hf O O O Hf O Hf O O O O O O O Hf O O O Hf Hf O O O O Hf O O O O O O Hf Hf O Hf O Hf O O Hf O O Hf Hf O O Hf O Hf O Hf O Hf O Hf O O Hf O Hf O O Hf O O O O O O O Hf Hf O O Y O O O Ag Ag O O O Y Y O O Ag Ag Y Y Y O Ag Ag O", "tags": "101011000000111100101101001100010011001110100001010111001011010010110110211222221212112212212221212111111112222111222112211211122212121221211211111111111111111111111111", "positions_angstrom": [[9.224, 7.298, 9.949], [6.463, 9.793, 5.279], [9.699, 0.117, 15.61], [7.145, 3.904, 5.66], [5.54, 6.053, 12.691], [9.367, 0.73, 9.067], [5.062, 9.721, 6.118], [4.737, 3.018, 6.203], [2.286, 0.317, 6.197], [1.471, 7.931, 7.466], [6.609, 5.971, 8.553], [3.157, 4.156, 7.933], [1.8, 6.51, 11.324], [8.539, 6.026, 10.721], [1.144, 8.235, 9.001], [5.214, 9.019, 12.262], [5.326, 6.929, 8.178], [5.747, 4.28, 6.395], [3.097, 7.242, 11.956], [3.699, 2.698, 7.393], [10.43, 8.355, 10.07], [6.98, 6.009, 10.117], [3.79, 0.089, 5.561], [5.368, 4.493, 12.22], [8.681, 3.822, 6.228], [6.807, 9.943, 8.547], [9.906, 9.917, 9.924], [7.094, 0.378, 12.087], [4.597, 8.189, 6.008], [6.177, 4.528, 7.946], [0.676, 4.201, 8.572], [4.208, 2.596, 10.203], [8.748, 3.639, 7.848], [8.982, 10.395, 5.34], [5.042, 3.962, 10.66], [8.612, 5.8, 12.289], [1.889, 9.407, 6.909], [8.011, 6.479, 7.832], [9.831, 2.13, 9.765], [7.734, 0.716, 8.996], [2.154, 4.357, 9.195], [4.516, 2.015, 8.612], [1.441, 6.39, 14.624], [9.978, 0.842, 7.556], [9.97, 1.032, 5.941], [5.452, 10.163, 7.657], [8.366, 7.775, 5.517], [2.182, 5.84, 9.861], [2.732, 6.909, 7.214], [3.976, 7.898, 14.384], [0.962, 0.732, 5.333], [6.571, 8.759, 14.497], [6.609, 3.625, 12.773], [5.059, 9.028, 13.955], [9.45, 2.54, 5.581], [2.49, 1.681, 7.071], [7.769, 8.407, 12.101], [7.912, 9.303, 5.858], [6.665, 9.416, 11.556], [6.398, 9.212, 9.927], [9.066, 6.73, 6.572], [10.718, 1.324, 15.163], [4.341, 6.862, 6.868], [4.889, 5.607, 5.964], [10.67, 7.442, 14.896], [9.337, 5.275, 5.89], [9.755, 3.624, 9.096], [4.387, 1.467, 11.315], [0.046, 7.358, 6.902], [1.598, 5.279, 12.338], [9.225, 4.637, 10.204], [7.828, 9.237, 7.492], [9.929, 9.454, 22.53], [7.263, 6.614, 18.912], [6.905, 3.795, 19.829], [0.542, 0.704, 22.251], [7.261, 7.704, 23.621], [6.109, 2.454, 24.06], [4.67, 2.452, 22.541], [3.301, 9.445, 24.003], [9.844, 9.429, 20.365], [0.857, 5.954, 24.066], [1.957, 9.854, 19.407], [6.11, 5.957, 24.06], [4.691, 2.77, 15.281], [1.068, 8.491, 15.738], [7.262, 4.204, 23.626], [3.3, 5.949, 24.014], [4.409, 9.215, 20.378], [0.543, 4.202, 22.254], [9.926, 2.454, 22.533], [5.682, 7.692, 19.714], [3.264, 0.702, 22.056], [5.79, 4.202, 22.245], [3.301, 2.444, 24.019], [1.587, 1.067, 15.971], [9.928, 5.954, 22.529], [2.102, 2.672, 19.602], [0.858, 2.451, 24.07], [6.655, 3.194, 17.073], [9.5, 2.368, 20.369], [4.372, 4.14, 18.135], [4.512, 10.524, 14.228], [5.76, 2.586, 18.8], [2.718, 7.849, 19.712], [3.581, 9.4, 16.618], [5.207, 4.388, 16.27], [5.791, 7.7, 22.235], [4.672, 5.95, 22.54], [3.267, 7.69, 22.055], [8.548, 2.458, 23.998], [8.822, 7.766, 19.843], [9.599, 5.968, 20.427], [1.692, 7.659, 18.024], [2.01, 7.699, 23.64], [2.008, 4.199, 23.646], [8.517, 4.204, 22.042], [9.338, 7.865, 17.896], [2.989, 7.646, 16.456], [8.517, 0.708, 22.041], [7.258, 0.705, 23.624], [9.117, 4.514, 17.944], [3.091, 0.926, 19.87], [8.548, 9.455, 23.991], [3.262, 4.387, 19.914], [4.246, 7.492, 18.328], [8.556, 0.5, 19.88], [3.265, 4.192, 22.062], [0.858, 9.452, 24.068], [4.674, 9.45, 22.532], [9.623, 0.672, 18.233], [2.01, 0.7, 23.642], [4.522, 2.504, 20.474], [0.545, 7.705, 22.246], [8.754, 4.167, 19.925], [6.11, 9.454, 24.054], [8.549, 5.958, 23.993], [7.084, 1.097, 18.684], [8.519, 7.702, 22.039], [7.264, 9.082, 19.905], [4.724, 6.035, 20.459], [5.788, 0.704, 22.239], [8.341, 6.126, 17.182], [3.312, 6.005, 13.646], [9.672, 8.192, 13.883], [3.786, 5.73, 15.661], [8.536, 10.12, 13.723], [7.355, 1.178, 14.745], [4.212, 1.2, 18.261], [0.723, 7.762, 11.363], [3.211, 10.063, 11.556], [4.78, 7.244, 10.535], [9.513, 6.429, 15.546], [6.816, 5.753, 15.88], [2.609, 3.138, 10.181], [5.725, 1.741, 13.429], [3.7, 0.922, 16.133], [10.04, 2.681, 15.842], [2.111, 5.916, 19.95], [0.618, 2.841, 17.997], [0.505, 4.451, 15.178], [8.185, 1.649, 16.684], [10.954, 9.528, 17.59], [7.574, 6.836, 13.846], [3.992, 4.19, 13.053], [1.21, 3.148, 12.667], [8.944, 3.494, 12.902], [10.648, 1.42, 13.529]]}, "run_times": ["melt and quench of 2 cells with the learned potential PET-MAD, 64 runs (168 atoms): 2,908 to 5,626 s each on 4 vCPUs (AMD EPYC, Intel Xeon).", "r²SCAN relaxation, 120 runs (168 atoms): 112 to 866 s each on 16 vCPUs (AMD EPYC, Intel Xeon).", "HSE06 single point, 4 runs (168 atoms): 666 to 1,757 s each on 16 vCPUs (AMD EPYC, Intel Xeon)."]}